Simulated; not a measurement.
{"formula": "La3Re2O9", "space_group": "P-1", "property": "band gap under pressure", "method": {"name": "r²SCAN, from cells of slightly less and more volume with the shape and atoms relaxed, at 0 K", "program": "dft", "known_error": "In our tests of r²SCAN on nine mostly stiff crystals without moments, the gap's dE/d ln V was on average 1.0 eV from the measured one and its dE/dP 7 meV per GPa, though a soft crystal's error per GPa can be many times that."}, "notes": ["The slopes leave out spin–orbit coupling, which can change them."], "caution": "Some of these results are doubtful; see the notes after them.", "structure": {"cell": {"a": 5.674, "b": 6.87, "c": 11.158, "alpha": 77.57, "beta": 75.65, "gamma": 69.14}, "sites": [["La", "2i", 0.0043, 0.2229, 0.2691], ["La", "2i", 0.2244, 0.1632, 0.8824], ["La", "2i", 0.2819, 0.5944, 0.3811], ["Re", "2i", 0.3574, 0.1211, 0.5701], ["Re", "2i", 0.49, 0.6103, 0.9096], ["O", "2i", 0.068, 0.1145, 0.7099], ["O", "2i", 0.1175, 0.2518, 0.4608], ["O", "2i", 0.1476, 0.8103, 0.9356], ["O", "2i", 0.1806, 0.5098, 0.1884], ["O", "2i", 0.3029, 0.4152, 0.5904], ["O", "2i", 0.3602, 0.4797, 0.8162], ["O", "2i", 0.3723, 0.8221, 0.576], ["O", "2i", 0.3885, 0.1725, 0.0727], ["O", "2i", 0.416, 0.9402, 0.3144]], "relaxed_in": "r²SCAN", "starting_structure": "a measured one from the Crystallography Open Database"}, "values": {"gap_slope_with_pressure_meV_per_GPa": -2.1, "gap_slope_with_log_volume_eV": 0.3, "least_direct_gap_slope_with_log_volume_eV": 0.33, "hydrostatic_bulk_modulus_GPa": 143}, "ground_state": {"method": "r²SCAN", "program": "dft", "energy_above_hull_meV_per_atom": 0, "band_gap_eV": 0.42, "band_gap_with_spin_orbit_eV": 0.43, "magnetic_order": "none"}, "notes_on_the_results": {"notes": ["With 2% less and more volume (steps of 0.02 in ln V), and the shape and atoms relaxed, the pressure changes by +3.01 and −2.71 GPa, which is a bulk modulus of 143 GPa. Each 1% of volume changes a by 0.27%, b by 0.43% and c by 0.29%, and the angles too.", "The r²SCAN gap changes by −5 meV when squeezed and by +7 meV when stretched, so dE/d ln V is 0.30 eV and dE/dP is −2.1 meV per GPa.", "The least direct gap changes by −5 meV when squeezed and by +8 meV when stretched, so its dE/d ln V is 0.33 eV and its dE/dP is −2.3 meV per GPa.", "A slope of under 1 eV in the volume is within the method's error, so even its sign is unsure.", "The remaining notes are on the crystal's structure and ground state.", "In r²SCAN, a gap as narrow as this crystal's is often half the real one, or less."]}, "run_times": {"this_property": ["r²SCAN relaxation in a fixed cell, 9 runs (28 atoms, 112 k-points): from 45 s (5 steps) to 1.7 min (7 steps) on 16 vCPUs (AMD EPYC), summing to 11 min.", "r²SCAN single point with band energies, 3 runs (28 atoms, 72 k-points, bands at 77 k-points): 27 to 37 s each on 16 vCPUs (AMD EPYC), summing to 91 s.", "Together these used 3.4 vCPU-hours."]}}